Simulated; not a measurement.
{"formula": "BaSr3Sn2", "space_group": "Pmc2_1", "property": "refractive index and optical absorption", "method": {"name": "r²SCAN by independent particles, moved to HSE06's gap, without excitons, local fields, phonons or spin–orbit coupling", "program": "dft", "known_error": "In our tests on 54 crystals with direct gaps over 1.2 eV, it missed the refractive index measured below the gap by 3% on average, while Abbe numbers were about a quarter too high, and absorption near the edge was often only half the measured."}, "caution": "The crystal's structure or ground state is in some doubt; see the notes after the results.", "values": {"refractive_index_at_long_wavelengths": 3.71, "electronic_permittivity": 13.7, "refractive_index_at_589_nm": 3.69, "refractive_index_at_589_nm_by_polarisation": {"along a": 3.6, "along b": 3.88, "along c": 3.6}, "birefringence_at_long_wavelengths": 0.064, "birefringence_at_589_nm": 0.282, "abbe_number": null, "onset_of_direct_absorption_at_1_per_μm_eV": 0.64, "onset_above_band_gap_eV": 0.04, "onset_of_direct_absorption_at_10_per_μm_eV": 1.43, "direct_absorption_at_589_nm_per_μm": 59, "efficiency_of_an_ideal_solar_cell_0.5_μm_thick_by_direct_absorption_percent": 17.9}, "structure": {"cell": {"a": 5.43, "b": 10.134, "c": 8.721}, "sites": [["Ba", "2a", 0, 0.07, 0], ["Sr", "2a", 0, 0.3279, 0.3704], ["Sr", "2b", 0.5, 0.178, 0.6709], ["Sr", "2b", 0.5, 0.4281, 0.0436], ["Sn", "2a", 0, 0.358, 0.7614], ["Sn", "2b", 0.5, 0.147, 0.2781]], "relaxed_in": "r²SCAN", "starting_structure": "a calculated one from the Alexandria database"}, "ground_state": {"method": "r²SCAN", "program": "dft", "energy_above_hull_meV_per_atom": 4, "magnetic_order": "none"}, "notes_on_the_results": {"notes": ["Every transition is moved up by 0.14 eV, which makes the least direct gap 0.59 eV, as in HSE06. That is also its band gap.", "The transition across r²SCAN's least direct gap, at Γ, is allowed: its Kane energy 2|p|²/m is 1.62 eV, as a mean over polarisations (4.9 along a, 0.00 along b and 0.00 along c).", "Some polarisation reaches 1 per μm at 0.59 eV, and at 1.28 eV all of them do, a spread of 0.69 eV. By axis, it is first reached at 0.59 eV along a, 1.28 eV along b and 0.98 eV along c.", "Up to 8 eV, the mean ε₂, smoothed, has a peak of 22 at 1.9 eV.", "Light of 589 nm lies above the direct gap, so the index there is the real part of a complex one, which we haven't tested and which can change fast with the wavelength. The mean index doesn't rise from 656 nm to 486, where it is 4.41 and 2.69, so it has no Abbe number.", "Sunlight (AM1.5G) offers 62.5 mA/cm² above the band gap of 0.59 eV, of which a film 500 nm thick on a mirror, with no reflection at its front, absorbs 59.9. With only the radiative loss of a perfect absorber with that gap, a film's efficiency would be 17.9%.", "The onsets share the error of HSE06's gap. In our tests on 27 semiconductors to which it gave under 1 eV, HSE06 missed the measured gap by 0.2 eV on average.", "The remaining notes are on the crystal's structure and ground state.", "In r²SCAN, a gap as narrow as this crystal's is often half the real one, or less."]}, "run_times": {"this_property": ["HSE06 single point with band energies (12 atoms, 45 k-points, bands at 9 k-points): 32 s on 32 vCPUs (AMD EPYC).", "r²SCAN single point with independent-particle optics, 2 runs (12 atoms, 72 k-points): 53 s (1 k-point for the optics, 57 empty bands) and 19 min (121 empty bands) on 4 vCPUs (AMD EPYC).", "Together these used 96 vCPU-minutes."]}}